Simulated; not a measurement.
{"formula": "NdCrO4", "space_group": "I4_1/amd", "property": "altermagnetism and spin splitting", "method": {"name": "r²SCAN+U (U = 1 eV on Cr)", "program": "our DFT code", "known_error": "Its classing of a given order agreed with a second analysis for all 137 antiferromagnets in our tests, so it is as sure as the calculated order and structure."}, "notes": ["The class leaves out the moments of the 4f electrons that are held in the core, and so holds only while those have no order of their own.", "The remaining notes are on the crystal's structure and ground state.", "Nd is calculated as trivalent, with its 4f electrons held in the core, so their moment and levels are left out. Its PAW file is pslibrary's, regenerated with an added f projector that was set by agreement with VASP.", "r²SCAN+U can choose the wrong magnetic order, or give one to a crystal that really has none."], "values": {"is_altermagnet_without_4f_moments": false, "largest_spin_moment_within_a_sphere_without_4f_moments_μB": 0.75}, "structure": {"origin_choice": 2, "cell": {"a": 7.327, "c": 6.408}, "sites": [["Nd", "4a", 0, 0.75, 0.125], ["Cr", "4b", 0, 0.25, 0.375], ["O", "16h", 0, 0.073, 0.2041]], "relaxed_in": "r²SCAN+U (U = 1 eV on Cr)", "starting_structure": "a measured one from the Crystallography Open Database"}, "ground_state": {"method": "r²SCAN+U", "program": "our DFT code", "energy_above_hull_meV_per_atom": 0, "magnetic_order_without_4f_moments": "antiferromagnetic"}, "notes_on_the_results": {"notes": ["In the calculated order, spins are opposed in all of the Cr–Cr pairs at 4.00 Å. The real crystal's pattern can be another.", "It isn't an altermagnet, since an inversion takes one spin's atoms to the other's, which makes the two spins' bands the same at every k-point. None of the orders that were searched is one.", "The remaining notes are on the crystal's structure and ground state.", "In our tests on oxides of tetravalent or pentavalent Cr, so narrow a gap in r²SCAN with a U was typically a quarter of HSE06's. So it may be several times too narrow, though the only one that we could set against measurement was too wide."]}}